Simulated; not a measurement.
{"formula": "BaCu4S3", "space_group": "Cmcm", "property": "point defect", "of": {"defect": "interstitial S"}, "method": {"name": "HSE06 supercell at one k-point, with the atoms held where r²SCAN left them after a search in PBEsol, and corrected for its size", "program": "VASP 6.6.1, with our DFT code for the band gap and the permittivities, and pydefect 0.10.1 for the correction", "known_error": "This sort of defect wasn't checked systematically, but donors' levels deeper than 0.1 eV were 0.3 eV from measured ones on average, and anion vacancies' 0.5 eV."}, "notes": ["VASP then ran HSE06 on one of the defect's structures and on the perfect cell, with the atoms held. Those are the states that were stable in r²SCAN or might become so, and the hybrid hasn't tested any other charge. The valence-band top is the perfect cell's highest level, moved by r²SCAN's step from its k-point to the true top, and the gap of 0.9 eV is HSE06's by our DFT code.", "Only its likeliest places were calculated, so a lower one may have been missed. Only the nearest neighbours are listed, so longer bonds may be left out.", "The remaining notes are on the crystal's structure and ground state.", "r²SCAN puts Cu's and Ag's filled d levels too high, so such a compound's gap is typically 0.6 to 1.1 eV too narrow, and can close."], "caution": "Some of these results are doubtful; see the notes after them.", "values": {"host_band_gap_eV": 0.88, "stable_charges": [0], "further_charges_may_be_stable": true, "transition_levels": []}, "structure": {"cell": {"a": 3.93, "b": 14.476, "c": 10.099}, "sites": [["Ba", "4c", 0, 0.2544, 0.25], ["Cu", "8f", 0, 0.092, 0.5218], ["Cu", "8f", 0, 0.5026, 0.1267], ["S", "4c", 0, 0.9422, 0.25], ["S", "8f", 0, 0.3504, 0.5513]], "relaxed_in": "r²SCAN", "starting_structure": "a measured one from the Crystallography Open Database"}, "ground_state": {"method": "r²SCAN", "program": "our DFT code", "energy_above_hull_meV_per_atom": 9, "magnetic_order": "none"}, "notes_on_the_results": {"notes": ["The perfect crystal gains by a distortion that a defect or a carrier set off in another calculation, so it is probably unstable at 0 K, and these numbers are for the undistorted form.", "Charges from 0 to −2 were calculated, in a supercell of 80 atoms whose images lie 10.1 Å apart. There, at one mean-value k-point, away from Γ, VASP relaxed ten defect structures with PBEsol, and then, with r²SCAN, the best at each charge that the defect held. A relaxation stops, often at its first step in the second functional, once it is predicted to gain under 4 meV more in the first or 8 meV in the second, and that gain is counted. One that runs out of steps may have up to 50 meV left. The size correction (after Kumagai and Oba) uses a static permittivity of 14 to 29 by axis, from our DFT code's perturbation theory with r²SCAN. That functional gives this crystal a direct gap of only 0.46 eV, so the permittivity is a rough one, from a coarse k-mesh that avoids the points of high symmetry.", "The defect is neutral at every Fermi level, with no level found in the gap. No positive state was found to be stable in the gap. No negative state was found to be stable in the gap.", "Counting from the valence-band top, the study from r²SCAN's energies, in the same gap, has no level in the gap.", "At a charge of 0, it has 1 S at 2.09 Å and 3 Cu at 2.22 to 2.51 Å, and one Cu atom has moved 1.1 Å away from it.", "No run was made at a positive charge, since the search stops where PBEsol shows no level of the defect's own for more holes, so such a state isn't ruled out."]}, "run_times": {"this_property": ["Our DFT code, r²SCAN single point (16 atoms, 48 k-points): 18 s on 4 vCPUs (AMD EPYC).", "Our DFT code, HSE06 single point with band energies (16 atoms, 81 k-points, bands at 1 k-point): 3.9 min on 16 vCPUs (AMD EPYC).", "Our DFT code, HSE06 single point (16 atoms, 81 k-points): 3.2 min on 16 vCPUs (AMD EPYC).", "Our DFT code, r²SCAN single point with band energies (16 atoms, 81 k-points, bands at 4 k-points): 20 s on 4 vCPUs (AMD EPYC).", "Our DFT code, r²SCAN DFPT permittivity and Born charges with their ground state (16 atoms, 48 k-points): 6.2 min on 16 vCPUs (AMD EPYC).", "Our DFT code, r²SCAN DFPT Γ-point phonons with their ground state (16 atoms, 48 k-points): 50 min on 16 vCPUs (AMD EPYC).", "pydefect, finite-size charge corrections, 7 runs: 2 to 3 s each on 4 vCPUs, summing to 17 s.", "Its runs, timed or not, include those on the perfect crystal, and the semilocal search for the defect's structures."]}}